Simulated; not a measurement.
{"formula": "Rb2Cu2ThSe4", "space_group": "C2/m", "property": "effective masses", "method": {"name": "r²SCAN+rVV10 without spin–orbit coupling or phonons, as the bare bands' conductivity masses, averaged over each edge's carriers at 300 K", "program": "The DFT code and BoltzTraP2 26.3.1", "known_error": "We have no test on the bands of thorium, whose masses depend strongly on the functional."}, "notes": ["A carrier's mass is the harmonic mean over directions.", "The distance to the next band is the least at one k-point, among the states within 0.1 eV of the edge.", "Values are capped at 50 mₑ. A heavier mass is only rough, and the interpolation's noise can make it far too light.", "In reality an actinide's 5f bands are much changed by spin–orbit coupling and by correlation, which are left out, so the figures for any edge that is made of them are only a rough guide.", "The remaining notes are on the crystal's structure and ground state.", "r²SCAN+rVV10 puts Cu's and Ag's filled d levels too high, so such a compound's gap is typically 0.6 to 1.1 eV too narrow, and can close."], "values": {"electron_mass_mₑ": 0.81, "electron_masses_by_direction_mₑ": {"along b": 0.55, "along c": 0.58, "normal to the bc plane": 7.1}, "electron_density_of_states_mass_mₑ": 1.1, "effective_density_of_conduction_states_at_300_K_per_cm3": 3e+19, "conduction_bottom_at": "Γ", "distance_to_the_next_conduction_band_eV": 0.86, "hole_mass_mₑ": 1.0, "hole_masses_by_direction_mₑ": {"along b": 0.39, "along a": 2.8, "normal to the ab plane": "over 50"}, "hole_density_of_states_mass_mₑ": 2.7, "effective_density_of_valence_states_at_300_K_per_cm3": 1.1e+20, "valence_top_at": "Γ", "distance_to_the_next_valence_band_eV": 0.26}, "structure": {"cell": {"a": 15.104, "b": 4.166, "c": 8.058, "beta": 109.21}, "sites": [["Rb", "4i", 0.1381, 0, 0.5627], ["Cu", "4i", 0.3206, 0, 0.012], ["Th", "2a", 0, 0, 0], ["Se", "4i", 0.2015, 0, 0.1697], ["Se", "4i", 0.4777, 0, 0.2373]], "relaxed_in": "r²SCAN+rVV10", "starting_structure": "a calculated one from the Alexandria database"}, "ground_state": {"method": "r²SCAN+rVV10", "program": "dft", "energy_above_hull_meV_per_atom": 0, "magnetic_order": "none"}, "notes_on_the_results": {"notes": ["Holes, whose edge lies at Γ: 0.39 mₑ along b, 2.76 along a and 260 normal to the ab plane, with a harmonic mean of 1.02. Their density-of-states mass, with all bands and valleys, is 2.70 mₑ. At the edge's own wavevector, the next band lies 0.36 eV lower. Among the states within 0.1 eV of the edge, that vertical distance falls to about 0.26 eV."]}, "run_times": {"this_property": ["r²SCAN+rVV10 single point with band energies, 6 runs (9 atoms, 48 k-points): from 5 s (bands at 64 k-points) to 19 s (bands at 320 k-points) on 16 vCPUs, summing to 75 s.", "BoltzTraP2, band interpolation and Boltzmann transport (9 atoms, 3 bands, 611 irreducible k-points): 25 s on 4 vCPUs (AMD EPYC).", "Together these used 22 vCPU-minutes."]}}